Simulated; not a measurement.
{"formula": "NiGa2Te4", "space_group": "P1", "property": "orbital make-up of the electronic states", "method": {"name": "r²SCAN+rVV10, with Löwdin's projections of the states", "program": "our DFT code", "known_error": "In our tests on 61 crystals, our DFT code and VASP agreed within 0.05 eV on a centre and 1 point on a share nine times in ten, but another choice of orbitals often changes a share by 10 to 60% of itself, and typically moves a centre by 0.1 eV, or by 0.3 for an early metal's d and 0.7 for a metal's p."}, "notes": ["Our DFT code projects the states on free atoms' orbitals, made orthogonal by Löwdin's method, and our own script averages over energy, so counts and shares are approximate.", "A shell's centre is the mean energy of the middle 80% of its filled states, over all its element's atoms, and its marks are the means around their 10% and 90% points. Its count includes its share of the bonds, so a formally empty shell has one too.", "Energies are from the Fermi level, and states are counted down to −12 eV, or −17 for Ga 4s, Ga 4p, Te 5s and Te 5p. A shell may have gaps between its marks, so its centre is a mean and needn't be a level. Weight in a distant band can pull a mark far out, and the centre too.", "Densities of states are of both spins, and are converged to about 5%, except beside narrow peaks and in dips. Those at the Fermi level are averaged over about 0.1 eV, so beside a steep edge they take in its tail.", "The rest of the states lies in shells that aren't named, such as most elements' outer s, or in no orbital, as between the atoms. Most metals' empty p shells aren't projected on, so their neighbours' counts and shares take in part of that weight.", "These states are calculated without spin–orbit coupling, which would split Te 5p.", "The remaining notes are on the crystal's structure and ground state.", "r²SCAN+rVV10 can give a metal moments that are too large, or that the real one lacks, and can choose the wrong order."], "caution": "The crystal's structure or ground state is in some doubt; see the notes after the results.", "structure": {"cell": {"a": 5.762, "b": 5.912, "c": 7.106, "alpha": 67.05, "beta": 66.4, "gamma": 89.76}, "sites": [["Ni", "1a", 0, 0, 0], ["Ga", "1a", 0.4745, 0.4923, 0.0049], ["Ga", "1a", 0.7132, 0.2326, 0.5077], ["Te", "1a", 0.088, 0.6241, 0.2741], ["Te", "1a", 0.3238, 0.4018, 0.7314], ["Te", "1a", 0.5831, 0.0833, 0.2542], ["Te", "1a", 0.8735, 0.8634, 0.7526]], "relaxed_in": "r²SCAN+rVV10", "starting_structure": "a calculated one from the Alexandria database"}, "values": {"filled_shells": {"Ni 3d": {"electrons_per_atom": 8.7, "centre_eV": -2.58, "lower_mark_eV": -4.0, "upper_mark_eV": -1.1}, "Ga 4s": {"electrons_per_atom": 1.2, "centre_eV": -7.25, "lower_mark_eV": -12.2, "upper_mark_eV": -3.9}, "Ga 4p": {"electrons_per_atom": 1.9, "centre_eV": null, "lower_mark_eV": null, "upper_mark_eV": -1.5}, "Te 5s": {"electrons_per_atom": 1.7, "centre_eV": -11.36, "lower_mark_eV": -12.4, "upper_mark_eV": -6.9}, "Te 5p": {"electrons_per_atom": 4.3, "centre_eV": -2.9, "lower_mark_eV": -5.7, "upper_mark_eV": -0.9}}, "states_at_the_fermi_level_per_eV_per_atom": 0.099, "mean_states_per_eV_per_atom_in_ranges_from_the_fermi_level": {"−1.5 to 0 eV": 0.55, "−0.3 to 0 eV": 0.087, "0 to 0.3 eV": 0.36, "0 to 1.5 eV": 0.2}, "shares_at_the_fermi_level_percent": {"Ni 3d": 44, "Te 5p": 43, "Ga 4p": 6, "Te 5s": 2, "Ga 4s": 1, "the rest": 4}, "states_at_the_fermi_level_per_eV_per_atom_of_its_element": {"Ni 3d": 0.3, "Ga 4s": 0.004, "Ga 4p": 0.02, "Te 5s": 0.003, "Te 5p": 0.075}}, "ground_state": {"method": "r²SCAN+rVV10", "program": "our DFT code", "energy_above_hull_meV_per_atom": 74, "magnetic_order": "antiferromagnetic"}, "notes_on_the_results": {"notes": ["Part of Ga 4p lies far down, among the s bands, which pull its lower mark down to −11.6 eV, and can pull its centre too, which comes out at −5.00 eV, so neither is given as a value.", "Within 1.5 eV of the Fermi level the density of states, per eV and atom and averaged over about 0.1 eV, is highest (0.86) at −1.35 eV. Unaveraged, it is under 0.002, as in a gap or a very light band, from about +0.68 to +1.23 eV.", "The remaining notes are on the crystal's structure and ground state.", "The crystal's relaxation began in space group I-4 with 7 atoms in the primitive cell, and didn't keep that symmetry.", "Another structure of this formula, one built by analogy in space group Pnma, lies 6 meV per atom below the crystal."]}, "run_times": {"this_property": ["Our DFT code, r²SCAN+rVV10 single point with density of states (14 atoms, 168 k-points, 910-point k-mesh for the density of states, spin-polarised): 6.2 min on 16 vCPUs (AMD EPYC)."]}}